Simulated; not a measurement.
{"material": "amorphous SiO₂/largely crystalline HfO₂ with an oxide layer of 75% Te and 25% Ga", "family": "dipole layers between amorphous silica and largely crystalline hafnia", "design": {"dopant": "Ga", "codopant": "Te", "share": 75}, "added_cations_1e14_per_cm2": {"Ga": 1.81, "Te": 5.44}, "method": "Learned potentials made this structure. NEP89 quenched the two films, and PET-MAD relaxed them, and then, with every mass set to 25 u, melted the middle of the stack at 5000 K, held it at 3200 K for 4.5 ps, cooled it to 1400 K in 9 ps and then to 100 K, and relaxed it. r²SCAN at 500 eV (PAW, Γ point, dipole correction) then relaxed it for up to 12 steps, towards 0.12 eV/Å. Atoms tagged 0 stayed where the potentials put them, and those tagged 2 moved as one body. The undoped stacks' and crystalline oxides' values were calculated beforehand in the DFT code, with the same PAW files. A threshold shift is the vacuum step of a blank, which is the same stack with a layer of HfO₂, less this stack's.", "check_against_measurements": "This method missed its check: for six elements, differences between mean shifts were 0.32 V off, where 0.25 was allowed and predicting no change gives 0.44. That supports a large change's direction, and not its size. The other quantities are unchecked. No measured shift was compared for Ga. No measured shift was compared for Te.", "limits": "There is no silicon channel, gate metal or fixed charge, and the layer was put at the interface by hand. The potentials have no explicit long-range electrostatics. PET-MAD's energies favour large dipoles more than r²SCAN's do, so it probably exaggerates differences between layers. The slab's free faces can set its gap. The melt's height is fixed by an assumed volume for each oxide, which the added thickness mostly repeats.", "note": "This is one small glass. Its step scatters from glass to glass by 0.6 to 1.2 V, depending on the layer, so only the mean of many is a prediction. A state's shares are as the DFT code divides it among the atoms, and another division would give other shares.", "zero_of_the_shifts": "The blank only adds HfO₂ to HfO₂, which should shift nothing, yet its vacuum step lies 0.26 ± 0.05 V from that of the stack with no layer, for an unknown cause. So the zero of these shifts is unsure by about that much, and those from the blank were mostly more negative than the measured ones.", "threshold_shift_of_all_cells_V": {"mean": -0.64, "standard_error": 0.068, "cells": 127, "mean_from_the_stack_with_no_layer": -0.374}, "r2SCAN": {"vacuum_step_hafnia_less_silica_eV": -1.813, "slab_gap_eV": 3.077, "highest_filled_state_shares": {"Si": 0.01, "O": 0.75, "Hf": 0.02, "Te": 0.23, "Ga": 0.0}, "lowest_empty_state_shares": {"Si": 0.02, "O": 0.43, "Hf": 0.01, "Te": 0.54, "Ga": 0.0}, "threshold_shift_V": -0.209, "largest_force_left_eV_per_angstrom": 0.115, "dopants": {"Ga": {"effective_coordination_number": 3.9, "oxygen_bond_angstrom": 1.859, "share_of_its_oxygens_on_Si": 0.25, "share_of_its_oxygens_on_Hf": 0.5}, "Te": {"effective_coordination_number": 3.32, "oxygen_bond_angstrom": 1.931, "share_of_its_oxygens_on_Si": 0.22, "share_of_its_oxygens_on_Hf": 0.5}}, "Si_O_Si_bridges": 39, "oxygens_on_one_Si": 18, "O_O_bonds": 0}, "structure_from_the_learned_potentials": {"cell_angstrom": [10.5, 10.5, 30.0], "elements": "Si O Si O Si O Si Si O O O Si O Si O O O Si O O O O Si O Si O O O O Si O O O O O O Si Si Si Si Si O O O O O Si O O O O O O O O O Si O O O Si Si O O O Si O Si O O Si Si O O Hf Hf O O Hf O Hf O O O O Hf Hf O Hf O Hf O O Hf O O O O O Hf O Hf O O O O Hf O O O O Hf O O Hf O O Hf Hf O O Hf O Hf Hf O Hf O O O Hf O O O Hf O O O O O O Hf Hf O Te O Te O O O O Te O O O Te O Te O O O Ga Ga Te O O O", "tags": "01010000111111011111110110011001001011101000011110000010000101001101001012122112212112211222111221112121111122121111221112221212122122122212122211111111111111111111111", "positions_angstrom": [[3.743, 9.258, 7.423], [5.984, 2.887, 10.972], [0.996, 9.025, 6.581], [5.067, 4.973, 12.272], [5.669, 6.847, 7.589], [3.729, 0.395, 7.636], [1.188, 6.043, 6.262], [9.689, 3.949, 6.031], [8.166, 7.7, 10.894], [3.453, 9.368, 12.432], [8.216, 0.33, 18.668], [8.713, 1.136, 9.512], [1.112, 7.605, 10.238], [1.221, 6.148, 10.906], [6.398, 7.084, 9.014], [10.225, 4.204, 14.198], [2.394, 1.207, 12.743], [6.4, 4.308, 11.624], [0.413, 4.917, 10.115], [9.401, 9.214, 12.641], [4.148, 0.903, 10.754], [4.612, 9.074, 14.746], [3.985, 4.706, 6.383], [6.761, 9.548, 12.065], [0.154, 8.303, 19.913], [5.349, 4.508, 5.458], [6.988, 3.467, 7.291], [8.721, 10.215, 10.307], [3.442, 3.373, 10.992], [10.188, 5.199, 8.696], [9.614, 4.097, 7.658], [7.475, 8.455, 14.567], [8.946, 6.193, 8.981], [3.477, 3.138, 6.622], [0.469, 6.199, 12.306], [4.702, 2.614, 8.704], [3.456, 4.697, 11.952], [5.276, 8.18, 19.895], [4.564, 2.416, 10.323], [4.295, 1.884, 7.319], [2.057, 1.135, 14.35], [2.595, 9.152, 6.274], [4.532, 5.652, 7.634], [8.241, 4.316, 5.325], [0.747, 9.041, 8.192], [2.813, 5.852, 11.002], [3.146, 8.9, 13.966], [7.157, 5.248, 10.588], [7.419, 6.121, 18.591], [8.18, 1.117, 6.287], [0.695, 7.567, 5.915], [9.844, 1.242, 8.296], [0.072, 10.287, 6.093], [0.232, 5.026, 5.444], [1.856, 10.135, 10.499], [2.716, 5.594, 5.858], [6.854, 4.629, 6.14], [5.634, 1.477, 6.507], [7.288, 1.22, 8.698], [2.592, 4.648, 13.294], [9.772, 1.103, 6.645], [8.207, 9.204, 11.477], [5.046, 8.304, 7.086], [3.22, 8.6, 8.816], [8.907, 2.324, 10.624], [7.67, 6.588, 9.862], [6.85, 6.189, 6.65], [1.736, 8.86, 9.469], [0.929, 5.877, 7.873], [10.278, 2.436, 5.847], [2.956, 0.177, 11.583], [7.044, 1.832, 7.202], [2.029, 5.958, 18.81], [3.015, 3.05, 22.662], [3.46, 2.094, 17.454], [1.766, 6.542, 24.248], [5.869, 4.797, 24.672], [5.836, 0.917, 13.831], [3.003, 10.192, 20.416], [0.619, 4.793, 24.675], [1.766, 3.045, 24.248], [0.507, 1.661, 14.46], [8.264, 3.044, 22.663], [2.146, 5.403, 15.941], [7.158, 3.574, 18.404], [9.678, 8.293, 23.144], [7.016, 3.045, 24.249], [4.617, 9.442, 19.107], [0.108, 1.207, 19.045], [0.622, 8.293, 24.669], [4.428, 8.297, 23.144], [5.543, 10.046, 22.859], [1.677, 8.214, 20.527], [5.496, 4.746, 19.211], [4.688, 4.933, 17.256], [0.621, 1.295, 24.671], [8.263, 6.548, 22.662], [4.077, 1.227, 21.036], [6.832, 1.529, 20.703], [1.082, 5.832, 14.133], [3.062, 4.798, 24.62], [8.246, 6.505, 20.45], [0.292, 6.541, 22.859], [9.701, 3.018, 19.27], [9.789, 5.004, 17.482], [6.923, 4.811, 20.719], [2.864, 6.374, 20.491], [2.505, 7.456, 14.131], [0.294, 3.045, 22.858], [3.012, 10.044, 22.661], [10.084, 6.845, 19.378], [9.679, 4.793, 23.145], [9.388, 8.426, 21.011], [2.894, 0.362, 18.155], [7.838, 10.392, 20.584], [4.167, 8.309, 21.107], [8.313, 1.298, 24.62], [1.765, 10.043, 24.246], [4.396, 9.54, 16.998], [9.403, 1.157, 20.959], [6.248, 9.126, 17.134], [9.679, 1.296, 23.145], [5.87, 1.295, 24.674], [7.014, 6.546, 24.247], [2.881, 2.965, 20.522], [3.063, 8.295, 24.619], [0.45, 4.794, 19.244], [3.063, 1.297, 24.614], [1.664, 4.642, 20.906], [8.31, 4.796, 24.617], [4.428, 4.796, 23.145], [9.452, 4.897, 20.92], [8.314, 8.296, 24.62], [8.263, 10.047, 22.663], [8.091, 3.088, 20.5], [5.542, 3.046, 22.86], [3.013, 6.546, 22.662], [5.871, 8.298, 24.671], [6.823, 8.357, 20.337], [0.29, 10.044, 22.859], [5.218, 1.094, 17.028], [4.431, 1.295, 23.143], [7.017, 10.045, 24.25], [5.542, 6.547, 22.857], [0.125, 2.931, 15.931], [8.552, 1.774, 13.435], [9.33, 3.218, 12.414], [1.771, 3.008, 18.669], [1.627, 1.172, 20.466], [4.805, 6.713, 19.393], [10.035, 7.163, 14.742], [9.314, 8.872, 14.538], [0.086, 1.353, 17.064], [4.194, 4.74, 20.917], [2.205, 10.033, 14.717], [3.88, 6.108, 15.958], [8.685, 3.063, 16.059], [7.963, 4.838, 17.134], [7.578, 4.046, 12.761], [3.583, 7.698, 16.969], [0.154, 9.646, 19.057], [6.191, 9.588, 13.787], [7.009, 0.283, 17.324], [7.054, 2.059, 14.694], [7.754, 0.608, 15.671], [2.883, 1.96, 15.493], [4.36, 3.031, 19.054]]}, "structure_after_r2SCAN": {"cell_angstrom": [10.5, 10.5, 30.0], "elements": "Si O Si O Si O Si Si O O O Si O Si O O O Si O O O O Si O Si O O O O Si O O O O O O Si Si Si Si Si O O O O O Si O O O O O O O O O Si O O O Si Si O O O Si O Si O O Si Si O O Hf Hf O O Hf O Hf O O O O Hf Hf O Hf O Hf O O Hf O O O O O Hf O Hf O O O O Hf O O O O Hf O O Hf O O Hf Hf O O Hf O Hf Hf O Hf O O O Hf O O O Hf O O O O O O Hf Hf O Te O Te O O O O Te O O O Te O Te O O O Ga Ga Te O O O", "tags": "01010000111111011111110110011001001011101000011110000010000101001101001012122112212112211222111221112121111122121111221112221212122122122212122211111111111111111111111", "positions_angstrom": [[3.743, 9.258, 7.423], [6.019, 2.753, 10.963], [0.996, 9.025, 6.581], [5.101, 4.838, 12.249], [5.669, 6.847, 7.589], [3.729, 0.395, 7.636], [1.188, 6.043, 6.262], [9.689, 3.949, 6.031], [8.138, 7.58, 10.943], [3.543, 9.186, 12.321], [8.306, -0.012, 18.536], [8.714, 1.054, 9.489], [1.163, 7.497, 10.207], [1.271, 6.039, 10.88], [6.398, 7.084, 9.014], [10.281, 4.009, 14.212], [2.512, 1.041, 12.682], [6.43, 4.195, 11.569], [0.426, 4.844, 10.084], [9.487, 9.101, 12.565], [4.203, 0.758, 10.658], [4.684, 8.845, 14.642], [3.985, 4.706, 6.383], [6.848, 9.544, 12.016], [0.188, 7.916, 19.773], [5.349, 4.508, 5.458], [6.988, 3.467, 7.291], [8.76, 10.097, 10.216], [3.466, 3.214, 10.999], [10.188, 5.199, 8.696], [9.614, 4.097, 7.658], [7.565, 8.243, 14.414], [8.946, 6.193, 8.981], [3.477, 3.138, 6.622], [0.531, 6.064, 12.286], [4.702, 2.614, 8.704], [3.493, 4.549, 11.931], [5.314, 7.785, 19.77], [4.6, 2.296, 10.304], [4.295, 1.884, 7.319], [2.12, 0.906, 14.254], [2.595, 9.152, 6.274], [4.532, 5.652, 7.634], [8.241, 4.316, 5.325], [0.747, 9.041, 8.192], [2.854, 5.705, 10.977], [3.224, 8.683, 13.845], [7.127, 5.139, 10.494], [7.456, 5.742, 18.462], [8.18, 1.117, 6.287], [0.695, 7.567, 5.915], [9.844, 1.242, 8.296], [0.072, 10.287, 6.093], [0.232, 5.026, 5.444], [1.842, 10.045, 10.51], [2.716, 5.594, 5.858], [6.854, 4.629, 6.14], [5.634, 1.477, 6.507], [7.288, 1.22, 8.698], [2.625, 4.464, 13.265], [9.772, 1.103, 6.645], [8.269, 9.115, 11.426], [5.046, 8.304, 7.086], [3.22, 8.6, 8.816], [8.912, 2.203, 10.635], [7.648, 6.523, 9.856], [6.85, 6.189, 6.65], [1.731, 8.793, 9.46], [0.929, 5.877, 7.873], [10.278, 2.436, 5.847], [3.036, 0.022, 11.515], [7.044, 1.832, 7.202], [2.087, 5.56, 18.683], [3.022, 2.654, 22.522], [3.508, 1.737, 17.348], [1.773, 6.146, 24.109], [5.876, 4.401, 24.532], [5.817, 0.732, 13.799], [3.032, 9.806, 20.26], [0.626, 4.397, 24.535], [1.773, 2.649, 24.108], [0.567, 1.437, 14.343], [8.271, 2.648, 22.523], [2.209, 5.176, 15.869], [7.202, 3.204, 18.242], [9.685, 7.897, 23.004], [7.023, 2.649, 24.109], [4.687, 9.055, 18.983], [0.126, 0.798, 18.878], [0.628, 7.897, 24.529], [4.435, 7.901, 23.004], [5.55, 9.65, 22.719], [1.706, 7.832, 20.39], [5.534, 4.364, 19.072], [4.747, 4.57, 17.107], [0.628, 0.899, 24.532], [8.27, 6.152, 22.522], [4.097, 0.833, 20.895], [6.863, 1.126, 20.554], [1.114, 5.648, 14.104], [3.069, 4.402, 24.481], [8.282, 6.107, 20.314], [0.299, 6.145, 22.719], [9.749, 2.619, 19.131], [9.808, 4.677, 17.392], [6.952, 4.406, 20.579], [2.906, 5.992, 20.359], [2.599, 7.235, 14.025], [0.301, 2.649, 22.718], [3.019, 9.648, 22.521], [10.138, 6.442, 19.283], [9.686, 4.397, 23.006], [9.423, 8.054, 20.868], [2.97, -0.015, 18.026], [7.874, 9.998, 20.448], [4.193, 7.913, 20.966], [8.32, 0.902, 24.48], [1.772, 9.647, 24.106], [4.493, 9.191, 16.881], [9.427, 0.765, 20.831], [6.35, 8.806, 17.012], [9.686, 0.9, 23.005], [5.877, 0.899, 24.534], [7.021, 6.15, 24.108], [2.918, 2.578, 20.392], [3.07, 7.899, 24.479], [0.502, 4.393, 19.116], [3.07, 0.901, 24.474], [1.687, 4.262, 20.786], [8.317, 4.4, 24.477], [4.435, 4.4, 23.005], [9.471, 4.486, 20.78], [8.321, 7.9, 24.481], [8.27, 9.651, 22.523], [8.131, 2.686, 20.356], [5.549, 2.65, 22.72], [3.02, 6.15, 22.522], [5.878, 7.902, 24.531], [6.859, 7.95, 20.223], [0.297, 9.648, 22.719], [5.282, 0.76, 16.921], [4.438, 0.899, 23.003], [7.024, 9.649, 24.11], [5.549, 6.151, 22.717], [0.201, 2.644, 15.844], [8.526, 1.624, 13.345], [9.344, 3.069, 12.374], [1.836, 2.639, 18.545], [1.654, 0.775, 20.297], [4.853, 6.319, 19.27], [10.095, 7.006, 14.671], [9.384, 8.706, 14.447], [0.184, 1.014, 16.91], [4.223, 4.351, 20.786], [2.261, 9.8, 14.591], [3.969, 5.766, 15.821], [8.771, 2.729, 15.984], [8.007, 4.486, 16.999], [7.64, 3.957, 12.682], [3.733, 7.34, 16.842], [0.188, 9.238, 18.886], [6.265, 9.41, 13.721], [7.07, -0.022, 17.208], [7.06, 1.841, 14.631], [7.756, 0.355, 15.54], [2.935, 1.722, 15.4], [4.411, 2.655, 18.938]]}, "run_times": ["melt and quench of 2 cells with the learned potential PET-MAD, 64 runs (167 atoms): 2,304 to 5,700 s each on 4 vCPUs (AMD EPYC, Intel Xeon).", "r²SCAN relaxation, 128 runs (167 atoms): 124 to 1,288 s each on 16 vCPUs (AMD EPYC, Intel Xeon).", "HSE06 single point, 3 runs (167 atoms): 437 to 602 s each on 16 vCPUs (AMD EPYC)."]}